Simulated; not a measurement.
{"reaction": "Fe(CO)5 → Fe(CO)4 + CO", "what": "Loss of CO from pentacarbonyliron as a neutral molecule, in the gas", "ligands": {"CO": "carbonyl"}, "about": "Each species is calculated as one uncharged molecule in vacuum, in its lowest form found, whatever its form in a real solid, liquid or vapour. Molecules are chosen to fill series, and some have never been made.", "series": ["Loss of CO from M(CO)5 as a neutral molecule, in the gas", "Loss of L from Fe(CO)4L as a neutral molecule, in the gas", "Loss of CO from Fe(CO)4Z (Z neutral) as a neutral molecule, in the gas", "Loss of CO from Fe(CO)ₙ as a neutral molecule, in the gas"], "method": {"program": "The DFT code, in Gaussian basis sets, with all electrons and scalar relativity (X2C).", "structures": "Shapes, conformers and spins were searched with the learned potential OrbMol-v2. The lowest few of each spin were then relaxed in PBE0-D3(BJ), which also gave the harmonic vibrations. That used x2c-TZVPPall on C and H, and the energies' basis on other atoms.", "energies": "Single points on those structures, each with a search for lower electronic states, in x2c-TZVPPall (quadruple zeta from K on) with added diffuse functions, and with no counterpoise correction. Open shells are unrestricted, and so is a singlet where that lowers it. Each species has the spin that is lowest in ωB97M-V, which is the main method. ωB97M(2) is a double hybrid. Its second-order term can fail badly for a partly filled d shell, above all in the first row.", "CCSD(T)": "On restricted Hartree–Fock orbitals, in x2c-TZVPPall, plus MP2's change on going to x2c-QZVPPall with added diffuse functions. Hf to Hg instead have cc-pwCVTZ-PP and cc-pwCVQZ-PP, with core potentials. The valence is correlated, with any shells just under it, and the rest is frozen. It isn't extrapolated to a complete basis.", "thermal_terms": "An ideal gas at 1 bar, of rigid rotors with PBE0-D3(BJ)'s unscaled harmonic vibrations. The entropy of modes under about 100 cm⁻¹ is damped by Grimme's formula. Only one conformer counts, so entropies and free energies of floppy molecules are rough. All the methods share these terms, and the spin–orbit shift.", "charges_and_bond_orders": "Intrinsic charges and spin populations come from the DFT code's own form of intrinsic atomic orbitals, and bond orders are Wiberg–Mayer indices in similar orbitals.", "spin_orbit_coupling": "Only degenerate radicals' first-order lowering is counted, from their PBE0 orbitals, or for a free atom from the DFT code's built-in PBE atom."}, "check_against_measurements": "On 25 measured binding enthalpies of neutral ligands (mostly CO on transition metals, and amines and ethers on group 13), ωB97M-V is off by a mean of 13 kJ/mol (12%), and misses the marks that were set beforehand. Its changes between like molecules are 52% off, and 23 of the 27 clear ones have the right sign. The other methods' mean errors are PBE0-D3(BJ) 14% (a miss), r²SCAN-D4 17% (a miss), ωB97M(2) 27% (a miss), CCSD(T) 9.9% on 18. CCSD(T)'s leaves out 2 cases with a free Cu atom or opposed spins, withheld by a rule made after this check showed that such values can be far off.", "check_of_the_search": "Of 139 random reactions that were searched again, with 2.5 times the effort and other random starts, 0 of 263 species and 2 of 32 saddles came out over 4 kJ/mol lower. The largest fall in a barrier was 41 kJ/mol (13%). The reaction enthalpies moved by a mean of 0.1 kJ/mol (0.04%). That leaves out 1 whose repeat hadn't ended.", "doubts": ["Some of these results are doubtful; see the notes after them."], "products_less_reactants": {"enthalpy_at_298_K_kJ_per_mol": {"ωB97M-V": 134.1, "PBE0-D3(BJ)": 157.1, "r²SCAN-D4": 182.1, "ωB97M(2)": 254.5, "CCSD(T)": 188.2}, "agreement": "The 5 values agree on its sign. They span 120 kJ/mol, or 90% of ωB97M-V's.", "its_parts_kJ_per_mol": {"ωB97M-V electronic energy": 144.7, "spin–orbit shift": 0.0, "PBE0-D3(BJ) zero-point energy": -15.4, "heating to 298 K": 4.8}, "PBE0-D3(BJ)_entropy_at_298_K_J_per_mol_K": 186, "ωB97M-V_Gibbs_energy_at_1_bar_kJ_per_mol": {"298 K": 79, "500 K": 40, "700 K": 3}, "D3(BJ)_dispersion's_part_of_PBE0's_value_kJ_per_mol": 10.1}, "the_broken_bond_in_PBE0-D3(BJ)": {"ligand": "CO", "distances_Å": {"Fe–C": 1.794}, "bond_order": 0.77, "relaxed_force_constant_N_per_m": 293, "ligand's_intrinsic_charge_e": -0.06, "ligand's_Bader_charge_e": -0.11, "electronic_energy_to_part_the_unrelaxed_fragments_kJ_per_mol": 243, "their_relaxation_afterwards_kJ_per_mol": {"the rest": -75, "the ligand": -1}}, "ceilings_on_the_rate": {"method": "A rough ceiling, as no path was searched: the equilibrium constant, times the rate at which the two products would rejoin if every collision of hard spheres 5 Å across did so, and at most kT/h. A barrier to rejoining, a change of spin or the need to line up makes the real rate lower, perhaps by powers of ten. It's the forward rate alone, in the high-pressure limit, so a small molecule at a reactor's pressure can be far slower, and a surface far faster. The rates aren't checked against measurements, and an error of 10 kJ/mol changes one 8-fold at 300 °C. The methods share their entropies, whose error can be tenfold too, and isn't in the spread.", "200 °C": {"log10_of_the_rate_per_s": {"ωB97M-V": 4.9, "PBE0-D3(BJ)": 2.3, "r²SCAN-D4": -0.4, "ωB97M(2)": -8.4, "CCSD(T)": -1.1}, "spread_across_methods_in_powers_of_ten": 13.3, "in_ωB97M-V": {"set_by": "the products' parting", "ΔH_kJ_per_mol": 134, "log10_of_the_prefactor_of_exp(−ΔH/RT)_per_s": 19.7}}, "300 °C": {"log10_of_the_rate_per_s": {"ωB97M-V": 7.4, "PBE0-D3(BJ)": 5.3, "r²SCAN-D4": 3.1, "ωB97M(2)": -3.5, "CCSD(T)": 2.5}, "spread_across_methods_in_powers_of_ten": 11.0, "in_ωB97M-V": {"set_by": "the products' parting", "ΔH_kJ_per_mol": 134, "log10_of_the_prefactor_of_exp(−ΔH/RT)_per_s": 19.6}}, "400 °C": {"log10_of_the_rate_per_s": {"ωB97M-V": 9.2, "PBE0-D3(BJ)": 7.4, "r²SCAN-D4": 5.5, "ωB97M(2)": -0.1, "CCSD(T)": 5.0}, "spread_across_methods_in_powers_of_ten": 9.3, "in_ωB97M-V": {"set_by": "the products' parting", "ΔH_kJ_per_mol": 133, "log10_of_the_prefactor_of_exp(−ΔH/RT)_per_s": 19.5}}}, "species": [{"species": "Fe(CO)5", "name": "pentacarbonyliron", "formula": "C5FeO5", "spin": "singlet", "spins_tried": ["singlet", "triplet"], "starts_relaxed": {"by the learned potential": 21, "by DFT, until clearly higher": 2}, "in_PBE0-D3(BJ)": {"bonds_to_the_centre": [{"ligand": "CO", "count": 5, "distances_Å": {"Fe–C": 1.794}, "bond_order": 0.77, "relaxed_force_constant_N_per_m": 293, "ligand's_intrinsic_charge_e": -0.06}], "angles_degrees": {"C–Fe–C": [90, 120, 180]}, "centre's_charge_e": {"intrinsic": 0.51, "Bader": 0.73}, "dipole_moment_D": 0.0, "highest_filled_level_eV": -7.35, "orbital_gap_eV": 6.21, "zero_point_energy_kJ_per_mol": 114.2, "entropy_at_298_K_J_per_mol_K": 425, "strongest_harmonic_infrared_bands_[cm⁻¹,km/mol]": [[463, 24], [660, 148], [695, 295], [2108, 2608], [2136, 1489]], "atoms_Å": "Fe 0.000 0.000 0.000; C -1.266 -1.198 -0.426; O -2.067 -1.955 -0.696; C 0.805 -0.293 -1.567; O 1.319 -0.479 -2.565; C 1.266 1.199 0.426; O 2.066 1.957 0.695; C -1.248 1.269 0.140; O -2.043 2.079 0.229; C 0.443 -0.976 1.428; O 0.725 -1.599 2.338"}}, {"species": "Fe(CO)4", "name": "tetracarbonyliron", "formula": "C4FeO4", "spin": "triplet", "⟨S²⟩_in_ωB97M-V": 2.028, "spins_tried": ["singlet", "triplet"], "electronic_energies_of_other_low_spins_over_this_one_kJ_per_mol": {"singlet": {"ωB97M-V": 43.4, "PBE0-D3(BJ)": 39.7, "r²SCAN-D4": 29.1, "ωB97M(2)": -34.8}}, "starts_relaxed": {"by the learned potential": 34, "by DFT, until clearly higher": 4}, "in_PBE0-D3(BJ)": {"bonds_to_the_centre": [{"ligand": "CO", "count": 2, "distances_Å": {"Fe–C": 1.818}, "bond_order": 0.77, "relaxed_force_constant_N_per_m": 229, "ligand's_intrinsic_charge_e": -0.17}, {"ligand": "CO", "count": 2, "distances_Å": {"Fe–C": 1.844}, "bond_order": 0.74, "relaxed_force_constant_N_per_m": 212, "ligand's_intrinsic_charge_e": -0.13}], "angles_degrees": {"C–Fe–C": [97, 99, 151]}, "centre's_charge_e": {"intrinsic": 0.59, "Bader": 0.76}, "centre's_intrinsic_spin_population": 1.63, "dipole_moment_D": 1.11, "highest_filled_level_eV": -6.86, "orbital_gap_eV": 3.75, "zero_point_energy_kJ_per_mol": 85.5, "entropy_at_298_K_J_per_mol_K": 413, "strongest_harmonic_infrared_bands_[cm⁻¹,km/mol]": [[439, 44], [526, 64], [559, 83], [2094, 1078], [2106, 2734]], "atoms_Å": "Fe 0.000 0.000 0.000; C 0.174 -1.719 -0.566; O 0.274 -2.796 -0.920; C -1.809 0.006 0.181; O -2.941 0.002 0.293; C 0.143 0.866 -1.621; O 0.186 1.359 -2.643; C 0.480 -0.215 1.768; O 0.734 -0.396 2.859"}}, {"species": "CO", "name": "carbon monoxide", "formula": "CO", "smiles": "[C-]#[O+]", "spin": "singlet"}], "notes_on_the_results": {"doubts": ["ωB97M-V's reaction energy is 54 kJ/mol below CCSD(T)'s 199 (both electronic), so the main value is unsure.", "The reaction energy by ωB97M(2) lies 72 kJ/mol outside the range of ωB97M-V, PBE0-D3(BJ) and r²SCAN-D4. Either side may be wrong, as where one determinant describes a species badly.", "The methods disagree on the spin of Fe(CO)4: the singlet is lower in ωB97M(2). Every value is for the triplet.", "The DFT code warned of Fe(CO)5 in CCSD(T) (failed full ci check), so that method's value is less sure.", "CCSD(T) is unsure for Fe(CO)4, whose T1 diagnostic is 0.046."]}, "run_times": ["search over shapes, conformers and spins, with the learned potential OrbMol-v2, 3 runs (2 to 11 atoms): 11 to 100 s each on 4 vCPUs (AMD EPYC, Intel Xeon).", "PBE0-D3(BJ) relaxations and vibrations, in the DFT code (11 atoms): 364 s on 8 vCPUs (AMD EPYC).", "single points in four functionals, with PBE0's charges and bond orders, in the DFT code (11 atoms): 80 s on 8 vCPUs (AMD EPYC).", "PBE0-D3(BJ) relaxations and vibrations, in the DFT code, 2 runs (2 to 9 atoms): 6 to 2,330 s each on 4 vCPUs (AMD EPYC).", "single points in four functionals, with PBE0's charges and bond orders, in the DFT code, 3 runs (2 to 9 atoms): 9 to 347 s each on 4 vCPUs (AMD EPYC).", "CCSD(T) in a triple-zeta basis, and MP2 in a quadruple-zeta one, in the DFT code, 2 runs (9 to 11 atoms): 378 to 1,869 s each on 16 vCPUs (AMD EPYC).", "CCSD(T) in a triple-zeta basis, and MP2 in a quadruple-zeta one, in the DFT code (2 atoms): 3 s on 4 vCPUs (AMD EPYC).", "PBE0-D3(BJ) single points of the two unrelaxed fragments, in the DFT code (9 atoms): 16 s on 4 vCPUs (AMD EPYC)."]}